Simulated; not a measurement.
{"formula": "Ho2CoIn8", "space_group": "P4/mmm", "property": "surface energy and work function", "of": {"face": "(1 0 1)", "termination": "half a plane of In, with In at 0.51 Å and Ho at 0.82 Å beneath it as cut"}, "method": {"name": "r²SCAN on a slab", "program": "our DFT code", "known_error": "In our r²SCAN tests on four faces of Fe and Ni, work functions were 0.25 to 1.0 eV too low, and Fe's mean surface energy matched measurement; other magnets' are untested."}, "notes": ["The slab was started in the crystal's magnetic order, and no other was tried at the face.", "The surface stress is rough: in our test on one face of a metal, it went from 0.8 to 1.9 N/m with the mesh and the thickness.", "The moments are sizes, for each element's outermost atoms, however deep those lie. Each is within a sphere whose radius is about 0.4 of its atom's shortest bond, so a change in that bond at the face changes the value by that alone.", "The cut leaves half of one plane on each side, and a face that ends in a whole plane can have very different values.", "The cut breaks 18.8 In–In (2.87 to 3.26 Å), 17.1 Ho–In (3.21 to 3.25 Å) and 3.4 Co–In (2.69 Å) bonds per nm², for the two new faces together.", "The slab is bare and stoichiometric. A learned potential (PET-OMat) chose its cut and starting positions, from which r²SCAN relaxed it. A reconstruction may have been missed, and no other thickness was tried.", "The remaining notes are on the crystal's structure and ground state.", "Ho is calculated as trivalent, with its 4f electrons held in the core, so their moment and levels are left out. Its PAW file is pslibrary's, regenerated with an added f projector that was set by agreement with VASP."], "caution": "The crystal's structure or ground state is in some doubt; see the notes after the results.", "structure": {"cell": {"a": 4.549, "c": 12.038}, "sites": [["Ho", "2g", 0, 0, 0.307], ["Co", "1a", 0, 0, 0], ["In", "2e", 0, 0.5, 0.5], ["In", "2h", 0.5, 0.5, 0.3065], ["In", "4i", 0, 0.5, 0.1192]], "relaxed_in": "r²SCAN", "starting_structure": "a calculated one from the Materials Project", "slab": {"atoms": 88, "thickness_A": 17.0, "surface_cell": {"a": 9.1, "b": 12.87, "gamma": 90.0}}}, "values": {"surface_energy_J_per_m2": 0.95, "work_function_eV": 3.92, "tensile_surface_stress_averaged_over_directions_N_per_m": 1.7, "outer_atoms_move_out_from_slab_middle_A": {"In": -0.08}, "moment_within_spheres_of_topmost_atoms_μB": {"Co": 1.3}, "their_moment_within_spheres_in_the_crystal_μB": {"Co": 0.42}}, "ground_state": {"method": "r²SCAN", "program": "our DFT code", "energy_above_hull_meV_per_atom": 0, "magnetic_order_without_4f_moments": "antiferromagnetic", "kind_of_order_is_decided_in_this_method": false}, "notes_on_the_results": {"notes": ["Another cut of this face gives 0.97 J/m², as the mean of its two sides.", "The remaining notes are on the crystal's structure and ground state.", "The magnetic order is undecided, since the lowest states are too close to rank with confidence. Only some starts reach its moments, and DFT often gives such a metal moments that the real one lacks, so this one's may not be real. In the real crystal, ordered 4f spins can induce such weak moments, and set their order."]}, "run_times": {"this_property": ["The learned potential PET-OMat, first guess at the structure, which DFT may not use (22 atoms): 9 s on 4 vCPUs (AMD EPYC).", "The learned potential PET-OMat, screening and relaxations of candidate slabs, 4 runs (at most 96 atoms): from 31 s (1 face) to 3.1 min (9 faces) on 16 vCPUs (AMD EPYC), summing to 5.5 min.", "Our DFT code, r²SCAN relaxation in a fixed cell, 6 runs (spin-polarised, cell with vacuum): from 70 s (22 atoms, 32 k-points, 4 steps) to 25 min (88 atoms, 12 k-points, 6 steps) on 16 vCPUs, summing to 42 min.", "Our DFT code, r²SCAN single point, 14 runs: from 47 s (22 atoms, 432 k-points) to 30 min (88 atoms, 30 k-points, spin-polarised, cell with vacuum) on 16 vCPUs (Intel Xeon), summing to 82 min.", "Together these used 35 vCPU-hours.", "These runs were for 5 cuts of its faces together."]}}